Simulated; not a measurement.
{"material": "amorphous SiO₂/largely crystalline HfO₂ with an oxide layer of 50% Ce and 50% Nb", "family": "dipole layers between amorphous silica and largely crystalline hafnia", "design": {"dopant": "Nb", "codopant": "Ce", "share": 50}, "added_cations_1e14_per_cm2": {"Ce": 3.63, "Nb": 3.63}, "method": "Learned potentials made this structure. NEP89 quenched the two films, and PET-MAD relaxed them, and then, with every mass set to 25 u, melted the middle of the stack at 5000 K, held it at 3200 K for 4.5 ps, cooled it to 1400 K in 9 ps and then to 100 K, and relaxed it. r²SCAN at 500 eV (PAW, Γ point, dipole correction) then relaxed it for up to 12 steps, towards 0.12 eV/Å. Atoms tagged 0 stayed where the potentials put them, and those tagged 2 moved as one body. The undoped stacks' and crystalline oxides' values were calculated beforehand in the DFT code, with the same PAW files. A threshold shift is the vacuum step of a blank, which is the same stack with a layer of HfO₂, less this stack's.", "check_against_measurements": "This method missed its check: for six elements, differences between mean shifts were 0.32 V off, where 0.25 was allowed and predicting no change gives 0.44. That supports a large change's direction, and not its size. The other quantities are unchecked. No measured shift was compared for Ce. No measured shift was compared for Nb.", "limits": "There is no silicon channel, gate metal or fixed charge, and the layer was put at the interface by hand. The potentials have no explicit long-range electrostatics. PET-MAD's energies favour large dipoles more than r²SCAN's do, so it probably exaggerates differences between layers. The slab's free faces can set its gap. The melt's height is fixed by an assumed volume for each oxide, which the added thickness mostly repeats.", "note": "This is one small glass. Its step scatters from glass to glass by 0.6 to 1.2 V, depending on the layer, so only the mean of many is a prediction. A state's shares are as the DFT code divides it among the atoms, and another division would give other shares.", "zero_of_the_shifts": "The blank only adds HfO₂ to HfO₂, which should shift nothing, yet its vacuum step lies 0.26 ± 0.05 V from that of the stack with no layer, for an unknown cause. So the zero of these shifts is unsure by about that much, and those from the blank were mostly more negative than the measured ones.", "threshold_shift_of_all_cells_V": {"mean": -0.477, "standard_error": 0.052, "cells": 123, "mean_from_the_stack_with_no_layer": -0.204}, "r2SCAN": {"vacuum_step_hafnia_less_silica_eV": -0.4, "slab_gap_eV": 1.181, "highest_filled_state_shares": {"O": 0.96, "Si": 0.0, "Hf": 0.04, "Ce": 0.0, "Nb": 0.0}, "lowest_empty_state_shares": {"O": 0.03, "Si": 0.0, "Hf": 0.0, "Ce": 0.96, "Nb": 0.0}, "threshold_shift_V": -0.965, "largest_force_left_eV_per_angstrom": 0.114, "dopants": {"Ce": {"effective_coordination_number": 4.31, "oxygen_bond_angstrom": 2.171, "share_of_its_oxygens_on_Si": 0.32, "share_of_its_oxygens_on_Hf": 0.58}, "Nb": {"effective_coordination_number": 4.65, "oxygen_bond_angstrom": 1.91, "share_of_its_oxygens_on_Si": 0.37, "share_of_its_oxygens_on_Hf": 0.53}}, "Si_O_Si_bridges": 39, "oxygens_on_one_Si": 18, "O_O_bonds": 0}, "structure_from_the_learned_potentials": {"cell_angstrom": [10.5, 10.5, 30.0], "elements": "O O O O O Si Si O Si Si Si Si O O O O O O Si O O O Si O Si Si O Si Si O O O O O O Si O O O O Si O O O O Si Si Si O O O Si Si Si O O O O O O O Si O O O Si O O Si Si O O Hf O O O Hf Hf O O O O Hf O O Hf O O Hf O Hf O O O Hf O O O O O Hf Hf O O O O O O O Hf O O O O O O O Hf Hf Hf Hf O O O O O Hf O O Hf Hf O O Hf Hf O O Hf Hf O Hf Hf O O O O O O O O Ce O Ce Nb O O O Nb O Nb O O Nb O O O O O Ce Ce", "tags": "00011101110100101100001110110011101000110001010010101100001001111000111112211211212111211122221112222112222221121112112221112222221211211211122111111111111111111111111111", "positions_angstrom": [[0.65, 7.372, 8.794], [7.923, 1.244, 9.023], [8.606, 9.774, 6.01], [0.252, 10.46, 14.222], [0.404, 7.32, 14.128], [7.574, 6.875, 10.232], [7.054, 9.508, 6.453], [6.042, 3.598, 12.366], [8.117, 2.814, 9.337], [5.442, 3.518, 10.875], [3.577, 5.791, 7.385], [5.069, 7.364, 11.959], [9.646, 9.429, 8.318], [1.666, 3.479, 5.458], [8.954, 7.843, 10.379], [0.365, 2.667, 7.556], [1.907, 5.021, 13.844], [3.742, 7.03, 11.04], [6.63, 6.561, 7.188], [2.725, 1.775, 7.08], [2.504, 6.864, 6.786], [7.392, 6.573, 8.633], [10.156, 10.175, 15.745], [0.515, 1.27, 11.395], [4.44, 0.9, 11.143], [6.426, 0.661, 8.76], [5.472, 0.306, 10.02], [9.948, 2.503, 11.624], [10.016, 9.482, 6.75], [9.395, 3.806, 5.685], [9.454, 3.045, 10.179], [7.849, 5.557, 11.146], [4.728, 8.488, 13.052], [0.58, 0.2, 6.566], [0.297, 6.185, 16.395], [1.262, 1.297, 7.569], [8.175, 3.65, 7.998], [7.003, 2.709, 5.759], [6.702, 3.157, 9.978], [4.911, 4.935, 10.339], [0.353, 3.848, 6.409], [1.536, 0.612, 8.998], [5.041, 6.431, 7.477], [2.945, 0.167, 11.147], [3.737, 4.37, 6.639], [10.474, 0.471, 19.94], [5.783, 1.675, 6.068], [3.136, 2.977, 6.074], [7.974, 9.933, 13.061], [4.432, 2.27, 5.341], [3.508, 4.458, 20.225], [7.929, 3.869, 6.412], [3.424, 5.57, 10.358], [1.436, 0.251, 10.555], [6.676, 9.743, 8.025], [6.801, 7.912, 6.283], [5.627, 1.62, 7.703], [6.175, 0.134, 5.626], [4.235, 2.458, 10.678], [0.434, 5.36, 7.026], [0.163, 8.031, 6.333], [10.197, 8.474, 9.502], [0.56, 9.314, 10.645], [7.53, 4.068, 14.3], [5.525, 6.122, 12.94], [0.928, 6.899, 7.239], [2.892, 5.455, 8.816], [7.207, 5.324, 6.301], [4.329, 8.611, 14.65], [1.803, 4.007, 12.587], [2.397, 4.754, 11.281], [2.521, 2.636, 13.007], [8.381, 7.71, 20.337], [1.529, 0.237, 22.646], [10.274, 8.342, 24.656], [6.21, 4.323, 20.206], [6.278, 7.991, 17.565], [3.276, 1.653, 23.13], [3.696, 10.148, 17.408], [6.416, 10.129, 17.745], [6.778, 0.284, 24.601], [6.362, 2.274, 18.327], [10.274, 6.902, 23.133], [1.686, 7.89, 18.568], [6.216, 1.424, 15.49], [8.536, 4.142, 20.829], [5.025, 8.016, 22.842], [2.703, 5.015, 16.477], [1.5, 7.994, 20.56], [1.001, 9.744, 16.571], [5.026, 9.49, 24.231], [8.537, 5.488, 22.647], [3.276, 0.284, 24.602], [8.523, 8.014, 22.845], [9.142, 6.903, 15.57], [3.177, 2.046, 21.067], [5.018, 0.58, 19.747], [6.772, 8.342, 24.659], [5.025, 2.768, 22.839], [6.777, 5.533, 24.602], [5.026, 4.239, 24.23], [1.698, 3.444, 20.643], [8.054, 8.208, 18.515], [10.279, 5.533, 24.606], [3.276, 5.534, 24.604], [3.277, 8.344, 24.657], [8.537, 0.236, 22.647], [1.528, 5.486, 22.647], [10.278, 0.282, 24.604], [9.95, 2.425, 17.593], [9.155, 0.739, 19.013], [8.526, 2.765, 22.844], [6.818, 1.928, 20.998], [10.438, 4.236, 21.048], [2.777, 9.599, 20.146], [1.525, 8.015, 22.846], [8.329, 6.712, 13.7], [5.143, 1.144, 17.153], [3.274, 6.904, 23.131], [6.773, 6.904, 23.133], [1.526, 9.489, 24.232], [5.033, 8.076, 19.236], [6.946, 9.481, 20.651], [3.322, 7.117, 21.039], [5.031, 0.241, 22.646], [10.278, 3.092, 24.654], [8.526, 9.488, 24.232], [6.774, 3.094, 24.655], [1.529, 2.765, 22.842], [1.528, 4.238, 24.231], [4.971, 5.996, 20.149], [3.278, 3.093, 24.656], [6.636, 6.906, 21.074], [4.924, 2.684, 20.16], [6.775, 1.655, 23.131], [0.149, 1.683, 20.975], [0.229, 3.73, 12.328], [8.529, 4.238, 24.231], [4.832, 9.389, 20.717], [8.404, 5.744, 19.62], [7.19, 0.574, 19.451], [10.277, 1.652, 23.13], [5.027, 5.489, 22.645], [1.195, 3.362, 18.621], [3.596, 10.059, 14.696], [5.499, 8.373, 15.716], [5.136, 0.882, 12.58], [3.891, 2.581, 18.322], [3.138, 7.522, 15.033], [7.535, 6.497, 16.591], [7.347, 4.558, 17.885], [1.124, 0.717, 18.77], [2.31, 1.149, 14.517], [2.556, 3.322, 17.131], [10.266, 7.054, 21.033], [6.326, 7.677, 10.936], [8.979, 3.862, 16.707], [7.206, 5.258, 13.018], [3.652, 2.198, 15.897], [2.138, 9.685, 18.174], [9.164, 8.881, 15.514], [5.612, 5.954, 18.205], [1.699, 6.338, 15.138], [8.695, 2.04, 12.478], [9.389, 0.936, 16.347], [1.132, 2.437, 16.198], [8.733, 3.196, 19.113], [10.444, 9.436, 20.406], [6.907, 1.687, 13.63], [9.52, 8.897, 12.957]]}, "structure_after_r2SCAN": {"cell_angstrom": [10.5, 10.5, 30.0], "elements": "O O O O O Si Si O Si Si Si Si O O O O O O Si O O O Si O Si Si O Si Si O O O O O O Si O O O O Si O O O O Si Si Si O O O Si Si Si O O O O O O O Si O O O Si O O Si Si O O Hf O O O Hf Hf O O O O Hf O O Hf O O Hf O Hf O O O Hf O O O O O Hf Hf O O O O O O O Hf O O O O O O O Hf Hf Hf Hf O O O O O Hf O O Hf Hf O O Hf Hf O O Hf Hf O Hf Hf O O O O O O O O Ce O Ce Nb O O O Nb O Nb O O Nb O O O O O Ce Ce", "tags": "00011101110100101100001110110011101000110001010010101100001001111000111112211211212111211122221112222112222221121112112221112222221211211211122111111111111111111111111111", "positions_angstrom": [[0.65, 7.372, 8.794], [7.923, 1.244, 9.023], [8.606, 9.774, 6.01], [0.022, 10.677, 14.123], [0.302, 7.582, 14.029], [7.582, 6.925, 10.214], [7.054, 9.508, 6.453], [6.033, 3.701, 12.383], [8.136, 2.812, 9.339], [5.465, 3.553, 10.887], [3.577, 5.791, 7.385], [5.051, 7.431, 11.92], [9.646, 9.429, 8.318], [1.666, 3.479, 5.458], [8.95, 7.899, 10.369], [0.365, 2.667, 7.556], [1.804, 5.264, 13.719], [3.74, 7.052, 10.996], [6.63, 6.561, 7.188], [2.725, 1.775, 7.08], [2.504, 6.864, 6.786], [7.392, 6.573, 8.633], [9.98, 10.449, 15.679], [0.574, 1.301, 11.398], [4.472, 0.93, 11.147], [6.426, 0.661, 8.76], [5.471, 0.307, 10.01], [9.981, 2.522, 11.593], [10.016, 9.482, 6.75], [9.395, 3.806, 5.685], [9.503, 3.035, 10.133], [7.88, 5.613, 11.124], [4.687, 8.633, 12.917], [0.58, 0.2, 6.566], [0.266, 6.439, 16.3], [1.262, 1.297, 7.569], [8.175, 3.65, 7.998], [7.003, 2.709, 5.759], [6.75, 3.16, 10.036], [4.939, 4.954, 10.301], [0.353, 3.848, 6.409], [1.536, 0.612, 8.998], [5.041, 6.431, 7.477], [2.984, 0.187, 11.132], [3.737, 4.37, 6.639], [10.364, 0.9, 19.816], [5.783, 1.675, 6.068], [3.136, 2.977, 6.074], [7.817, 10.022, 13.136], [4.432, 2.27, 5.341], [3.35, 4.905, 20.135], [7.929, 3.869, 6.412], [3.447, 5.578, 10.343], [1.472, 0.267, 10.558], [6.676, 9.743, 8.025], [6.801, 7.912, 6.283], [5.627, 1.62, 7.703], [6.175, 0.134, 5.626], [4.263, 2.486, 10.686], [0.434, 5.36, 7.026], [0.163, 8.031, 6.333], [10.216, 8.491, 9.504], [0.582, 9.339, 10.636], [7.674, 4.212, 14.18], [5.475, 6.224, 12.941], [0.928, 6.899, 7.239], [2.892, 5.455, 8.816], [7.207, 5.324, 6.301], [4.25, 8.867, 14.491], [1.78, 4.108, 12.584], [2.422, 4.748, 11.248], [2.496, 2.78, 13.113], [8.238, 8.063, 20.232], [1.4, 0.654, 22.529], [10.144, 8.759, 24.539], [6.057, 4.721, 20.097], [6.172, 8.367, 17.453], [3.147, 2.071, 23.013], [3.548, 10.518, 17.237], [6.285, 10.512, 17.631], [6.648, 0.701, 24.484], [6.247, 2.648, 18.259], [10.145, 7.319, 23.016], [1.523, 8.312, 18.449], [6.07, 1.874, 15.458], [8.415, 4.495, 20.743], [4.895, 8.434, 22.726], [2.668, 5.34, 16.34], [1.363, 8.407, 20.451], [0.913, 10.206, 16.422], [4.896, 9.907, 24.114], [8.407, 5.905, 22.53], [3.146, 0.702, 24.486], [8.393, 8.431, 22.728], [9.065, 7.093, 15.521], [3.036, 2.461, 20.948], [4.894, 0.954, 19.639], [6.642, 8.76, 24.542], [4.896, 3.185, 22.722], [6.648, 5.95, 24.485], [4.896, 4.657, 24.113], [1.574, 3.882, 20.562], [7.922, 8.624, 18.432], [10.149, 5.95, 24.489], [3.146, 5.952, 24.487], [3.147, 8.761, 24.54], [8.407, 0.654, 22.53], [1.398, 5.904, 22.53], [10.148, 0.699, 24.487], [9.797, 2.794, 17.465], [9.03, 1.127, 18.902], [8.396, 3.182, 22.727], [6.709, 2.327, 20.885], [10.299, 4.641, 20.966], [2.644, 10.026, 20.005], [1.396, 8.432, 22.729], [8.247, 6.919, 13.642], [5.006, 1.526, 17.102], [3.145, 7.322, 23.015], [6.644, 7.321, 23.016], [1.396, 9.907, 24.115], [4.91, 8.5, 19.092], [6.802, 9.868, 20.568], [3.232, 7.606, 20.923], [4.901, 0.658, 22.529], [10.148, 3.51, 24.537], [8.397, 9.906, 24.115], [6.644, 3.511, 24.538], [1.399, 3.182, 22.726], [1.399, 4.656, 24.114], [4.828, 6.396, 20.032], [3.148, 3.51, 24.539], [6.471, 7.317, 20.956], [4.815, 3.055, 20.094], [6.645, 2.072, 23.014], [0.006, 2.103, 20.859], [0.222, 3.769, 12.299], [8.4, 4.656, 24.114], [4.717, 9.736, 20.626], [8.249, 6.116, 19.527], [7.064, 0.93, 19.348], [10.148, 2.069, 23.013], [4.897, 5.907, 22.528], [1.064, 3.789, 18.521], [3.505, 10.308, 14.47], [5.406, 8.704, 15.581], [5.24, 0.955, 12.542], [3.79, 3.018, 18.241], [3.052, 7.796, 14.884], [7.441, 6.842, 16.542], [7.183, 4.918, 17.827], [0.991, 1.16, 18.626], [2.11, 1.318, 14.631], [2.415, 3.685, 17.076], [10.14, 7.47, 20.912], [6.33, 7.718, 10.907], [8.83, 4.24, 16.591], [7.2, 5.398, 12.967], [3.458, 2.461, 15.88], [2.029, 10.096, 18.107], [9.088, 9.081, 15.548], [5.474, 6.359, 18.097], [1.645, 6.581, 15.023], [8.722, 2.023, 12.415], [9.217, 1.25, 16.214], [0.971, 2.825, 16.123], [8.627, 3.584, 19.012], [10.377, 9.87, 20.283], [6.922, 1.82, 13.634], [9.408, 9.068, 12.92]]}, "run_times": ["melt and quench of 2 cells with the learned potential PET-MAD, 64 runs (170 atoms): 2,594 to 6,460 s each on 4 vCPUs (AMD EPYC, Intel Xeon).", "r²SCAN relaxation, 128 runs (170 atoms): 470 to 13,228 s each on 16 vCPUs (AMD EPYC, Intel Xeon).", "HSE06 single point, 4 runs (170 atoms): 803 to 1,091 s each on 16 vCPUs (AMD EPYC)."]}